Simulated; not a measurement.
{"formula": "Sr2CeNpAs4", "space_group": "P2/m", "property": "magnetic ground state among collinear orders", "method": {"name": "r²SCAN+rVV10", "program": "dft", "known_error": "On compounds of Ce, Yb and the actinides in our tests, it told rightly whether a magnet has a net moment or is an antiferromagnet in 29 of 41, and gave moments to 30 of 43 that have no magnetic order."}, "notes": ["The moments are spins alone, and a site's is that within a sphere whose radius is about 0.4 of its atom's shortest bond.", "A label such as As1 counts that element's sites, in the structure's order.", "The values with spin–orbit coupling rest on a further run, with no atom moved and the spins started along c. All the others leave it out. A small change in an actinide's spin doesn't show that the coupling matters little.", "r²SCAN leaves the 4f electron of trivalent Ce at the Fermi level, which can make an insulator a metal. A partly filled 4f shell has several states in r²SCAN, and a calculation can end in one that is up to 0.1 eV per atom above the lowest.", "A partly filled 5f shell has several states in r²SCAN, and a calculation can end in one that is up to 0.1 eV per atom above the lowest, with another gap and another ranking of the magnetic orders.", "The moments on neptunium are the spins alone, without the orbital moment, which opposes the spin and is usually as large or larger. The real moments on neptunium, and their order, may be quite different, or they may vanish."], "caution": "Some of these results are doubtful; see the notes after them.", "values": {"magnetic_order": "antiferromagnetic", "kind_of_order_is_decided_in_this_method": false, "net_moment_μB_per_formula_unit": 0.0, "site_moments_μB": {"Np": [3.17, -3.17], "As1": [0.03, -0.03], "As2": [0.07, -0.07]}, "with_spin_orbit": {"sizes_of_spin_moments_μB": {"Np": 2.98}}, "without_it_on_the_same_k_points": {"sizes_of_spin_moments_μB": {"Np": 3.17}}, "list_of_orders_from_another_structure_or_filling": null}, "structure": {"cell": {"a": 7.427, "b": 4.286, "c": 7.477, "beta": 109.3}, "sites": [["Sr", "1a", 0, 0, 0], ["Sr", "1e", 0.5, 0.5, 0], ["Ce", "1f", 0, 0.5, 0.5], ["Np", "1g", 0.5, 0, 0.5], ["As", "2m", 0.2423, 0, 0.7196], ["As", "2n", 0.2625, 0.5, 0.2811]], "relaxed_in": "r²SCAN+rVV10", "starting_structure": "a calculated one from the Alexandria database"}, "ground_state": {"method": "r²SCAN+rVV10", "program": "dft", "energy_above_hull_meV_per_atom": 2}, "notes_on_the_results": {"notes": ["The magnetic order is undecided, since the orders that were compared may have ended in different structures or states. The values are for the one that ends lowest. Spins are parallel out to 4.29 Å, and opposed in all of the Np–Np pairs at 7.43 Å and in none at 7.48 Å. The spins form alternating (100) layers, 7.0 Å apart.", "This is the lowest state found from eight collinear starts. The comparison of the orders puts this state 3.0 meV per Np below parallel spins.", "Parallel spins gain 52 meV per Np in a state that another run of the search reached, and that their final run lacks. The comparison of the orders is with that run, which has 40% of this state's k-points. Such a coarse mesh can put its energy several meV per magnetic atom off. So the difference isn't counted as a coupling of the spins, and parallel ones may lie lower still. Much of that gain may come from another filling of the f orbitals.", "At its size, the gap in r²SCAN+rVV10 is typically 20 to 40% too narrow, by our tests, and can be under half the real one.", "Its Ce comes out tetravalent, with no moment, which is doubtful in a compound without N, O, F or Cl: in our tests Ce was trivalent in all 30 such compounds that had a gap and a measured structure, though most of their formulas ask for that. So the real crystal, if it exists, may have moments on Ce, and then a narrower gap or none, whatever the method's usual error."]}}